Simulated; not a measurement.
{"formula": "ZrCo2GaAl4", "space_group": "I4/mmm", "property": "plasma frequency and Fermi velocity", "method": {"name": "r²SCAN", "program": "The DFT code and BoltzTraP2 26.3.1", "known_error": "In our tests on 28 metals, its plasma frequencies missed the measured ones by 13% in the median and were mostly too high, most of all in the magnets Fe and FeSn, at 1.7 and 2.6 times the measured."}, "notes": ["BoltzTraP2 interpolated the bands from 161 irreducible k-points. The sums over the Fermi surface are at 300 K, without spin–orbit coupling. The plasma frequency is Drude's, unscreened. All electrons are taken to have one mean free path λ, which isn't calculated. Correlations that make electrons heavier are left out.", "These are the figures of the magnetic order that is given, and can change much with that order.", "The remaining notes are on the crystal's structure and ground state.", "r²SCAN puts the magnetic metals Cr, Fe and Co too low in energy beside many of their compounds, so one that has been made can seem unstable, most of all where that element is among its competing phases."], "caution": "The crystal's structure or ground state is in some doubt; see the notes after the results.", "structure": {"cell": {"a": 3.942, "c": 14.732}, "sites": [["Zr", "2a", 0, 0, 0], ["Co", "4e", 0, 0, 0.2407], ["Ga", "2b", 0, 0, 0.5], ["Al", "8g", 0, 0.5, 0.1515]], "relaxed_in": "r²SCAN", "starting_structure": "a calculated one, made by putting other elements into a structure from the Materials Project or the Crystallography Open Database and relaxing it with the learned potential PET-OMat"}, "values": {"plasma_frequency_eV": 3.21, "rms_fermi_velocity_1e5_m_per_s": 3.98, "resistivity_times_mean_free_path_1e-16_ohm_m2": 20.1, "lowest_plasma_frequency_eV": 1.97, "highest_plasma_frequency_eV": 3.67, "resistivity_times_mean_free_path_along_best_axis_1e-16_ohm_m2": 15.5, "resistivity_times_mean_free_path_along_worst_axis_1e-16_ohm_m2": 48.8, "spin_polarisation_of_current_percent": 6}, "ground_state": {"method": "r²SCAN", "program": "dft", "energy_above_hull_meV_per_atom": 8, "magnetic_order": "ferromagnetic", "kind_of_order_is_decided_in_this_method": false}, "notes_on_the_results": {"notes": ["The plasma frequency is 3.67 eV in the ab plane and 1.97 along c, with a root mean square of 3.21.", "The resistivity times λ is 15.5 × 10⁻¹⁶ Ω m² in the ab plane and 48.8 along c, with a harmonic mean of 20.1.", "The mean plasma frequency is 2.34 eV for the majority spin and 2.20 eV for the minority spin, which add in squares. In these sums the two spins have 0.21 and 0.14 states per eV and atom, with root-mean-square velocities of 3.75 and 4.30 × 10⁵ m/s. With one relaxation time, the current's spin polarisation is 6%, in favour of the majority spin.", "The remaining notes are on the crystal's structure and ground state.", "The magnetic order is undecided, since the lowest states are too close to rank with confidence. DFT often gives a metal weak moments that the real one lacks, so this one's may not be real."]}, "run_times": {"this_property": ["r²SCAN single point with band energies, 3 runs (8 atoms, 784 k-points, spin-polarised): from 15 s (bands at 87 k-points) to 22 s (bands at 320 k-points) on 16 vCPUs (AMD EPYC), summing to 57 s.", "BoltzTraP2, band interpolation and Boltzmann transport, 2 runs (8 atoms, 11 bands): 5 s (87 irreducible k-points) and 6 s (161 irreducible k-points) on 4 vCPUs (AMD EPYC).", "Together these used 16 vCPU-minutes."]}}